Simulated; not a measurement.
{"subject": "A step of wet etching: the Si–O bond of Si(OH)₂F–OSi(OH)₃, attacked in water by water, helped by NH₄⁺, with 3 further water molecules", "context": "The cluster is a free molecule that stands for one site of SiO₂, with no lattice to hold it. The etchant is met in ammonium salts. Clusters and etchants are crossed systematically, so this needn't be a workable etch, and one step's rate isn't a film's etch rate.", "cluster_smiles": "O[Si](O)(O)[O:2][Si:1](O)(O)F", "etchant_smiles": "[OH2:3].[NH4+]", "numbered_atoms": "1 is the centre, 2 leaves it, and 3 or an atom like it attacks. Protons on N, O, S and halogens are free to move, so the names are of the starting forms.", "total_charge": 1, "method": {"search": "A learned potential (OrbMol-v2), with a correction for the solvent that we fitted to DFT, searched at random for the complexes, intermediates and saddles, with protons passing directly or by way of the other molecules. It kept only paths on which the named etchant breaks the named bond, though a water may bind the centre too, and which leave the cluster's other bonds whole. So an attack by another of the molecules, on another bond or on a capping group may be faster. Most of that search ran on a quicker network that we taught to copy the potential, which then refined the lowest. All structures are closed shells, so no path by way of radicals, or of the solid's own electrons and holes, was searched.", "structures_and_vibrations": "B3LYP-D4 in PySCF, in a C-PCM continuum of water with SMD's radii (but at least 2 Å for metals), then converged the lowest candidates, followed each saddle downhill to both its ends by relaxations in short steps, and gave the vibrations, by differences of its forces. Its basis is def2-SVP on H to F, and def2-TZVP on heavier atoms without the main groups' f functions, with diffuse functions on N, chalcogens and halogens. Every structure, vibration and energy here is from DFT or beyond. ", "energies": "Final energies are single points by PySCF, in the def2-TZVPD basis with density fitting, in SMD's continuum of water at 25 °C, with SMD18's radii for Br and I and at least 2 Å for each metal. Elements past Kr have def2's scalar-relativistic core potentials, and there is no other relativity, no spin–orbit coupling and no counterpoise correction. The second continuum is C-PCM, with 1.2 times the van der Waals radii (1.32 Å for H, and at least 2.4 Å for metals) and no surface tensions. The values in a vacuum are on the same structures. There most ions with two or more negative charges don't bind their last electrons, which only the basis holds in. CCSD(T) is a composite estimate of its basis limit in a vacuum, with ωB97M-V's solvation energy added: Hartree–Fock in quadruple zeta, MP2's correlation extrapolated from triple and quadruple zeta (both by PySCF), and Psi4's DLPNO-CCSD(T) less its local MP2 in triple zeta, with its normal cut-offs, but for a tight one on pairs and looser ones on triples. The bases are jun-cc-pV(n+d)Z for H, B to F and Al to Cl, cc-pwCVnZ for the d block, and aug-cc-pwCVnZ less its highest diffuse shell for the heavier p block, with core potentials from Cu on. The d block's outer cores and the heavier p block's d shells are correlated, and other cores are frozen. On 14 small reactions of ours, the local approximation was 0.014 eV (0.6% of their mean size) from canonical CCSD(T) on average, and at most 0.04 eV (3%), and bound every complex a little too weakly.", "charges_and_bond_orders": "Charges, Wiberg's bond orders (both in intrinsic atomic orbitals) and frontier levels are ωB97M-V's in SMD. Atoms are numbered by their lines in that point's own structure, and angles are in degrees.", "free_energies": "A free energy adds to each method's energy the zero-point and thermal terms of a rigid rotor and harmonic oscillator, with Grimme's free-rotor entropy for soft modes, at 1 mol/L. Each state is the lowest arrangement that was found for it, with no symmetry number or entropy of conformers, so values are for one bond. Changes of conformer and of hydrogen bonds, the moves of protons away from an intermediate's centre or within the reactants' and products' complexes, and a metal's uptake of water are all taken to be fast.", "barriers_and_rates": "The barrier is the largest rise in free energy along the path, from the separate reactants, their complex, or any intermediate that is reached before that rise's top. B3LYP-D4, with estimated thermal terms, judges which minima off the path are so reached. But where such a minimum seemed deep enough to raise the barrier, and its way in lay within about 30 kJ/mol of that top, ωB97M-V at 25 °C settles it for all methods. Every method's barrier is along the path that is lowest by ωB97M-V, which needn't be its own lowest. Rates are Eyring's, with no tunnelling or recrossing. The continuum is that of pure water at 25 °C at every temperature, which is a rough stand-in for a hot or concentrated bath, and its own entropy is counted in the energy. Bringing molecules together costs a gas's entropy here, so a barrier from the separate reactants probably grows too fast with temperature, by roughly 15 kJ/mol in 100 K, and these rates give no reliable activation energy."}, "known_errors": "These calculations missed their check against measurements, in every method. On 31 measured rates of molecules in water, ωB97M-V's barriers are 13 kJ/mol (17%) off on average, which is over a hundredfold in rate. It orders 49 of 53 clearly different pairs of molecules' rates rightly, but its differences are about as far off as the measured ones are large. Against 19 etch rates of Si, Ge and their compounds, each taken as one site's barrier, it's 27 kJ/mol (30%) off, and orders only 16 of 21 clear pairs rightly, so it doesn't predict selectivities. Its 22 activation energies are 30 kJ/mol (51%) too low on average. No molecule tested an oxidation, fluoride's attack on Si, or any bond of Si or Ge but Si–O, and nothing tested HfO₂, ZrO₂, a low-k film or any III–V compound but AlN. For Si–O bonds, ωB97M-V's barriers are 13 kJ/mol (19%) too high on average for four methylsiloxanes with H₃O⁺ and OH⁻, but 30 (30%) too low against six etch rates of silica. Water's own path also runs in such a bath, so a barrier above water's doesn't mean that this etchant slows the step. In our own tests, three new searches in place of the one, with an earlier and less thorough way of following them up, moved 102 barriers by 4 kJ/mol (6%) on average, 13 of them by over 10, and by at most 26. Converging and vibrating the structures again in a triple-zeta basis on every atom moved 21 smaller cases' barriers by 1.2 kJ/mol (1.4%) on average, and by at most 4. The forces leave out the grid's response. Adding it, on a finer grid, moved 34 structures' free energies by 0.3 kJ/mol on average (0.4% of a typical barrier), and by at most 3.", "separate_reactants": {"about": "The zero of every level is the cluster alone at 1 mol/L, and the etchant together with its waters at 1 mol/L, each in the continuum. The etchant's waters are arranged as in a further search, for forms with fewer hydrogen bonds, whose softer vibrations lower the free energy. ", "cluster": {"centre": "Si6", "centre's_charge": 2.04, "centre's_neighbours": [{"atoms": "Si6–O5", "group": "O(Si), which leaves", "length_ang": 1.609, "bond_order": 0.73, "charge": -1.03, "hydrogen_bonds_accepted": 0}, {"atoms": "Si6–O7", "group": "OH", "length_ang": 1.621, "bond_order": 0.78, "charge": -0.91, "hydrogen_bonds_accepted": 0, "angle_from_the_leaving_atom": 114}, {"atoms": "Si6–O8", "group": "OH", "length_ang": 1.618, "bond_order": 0.78, "charge": -0.91, "hydrogen_bonds_accepted": 0, "angle_from_the_leaving_atom": 109}, {"atoms": "Si6–F9", "group": "F", "length_ang": 1.608, "bond_order": 0.63, "charge": -0.58, "hydrogen_bonds_accepted": 0, "angle_from_the_leaving_atom": 106}], "highest_filled_eV": -11.588, "lowest_empty_eV": 0.46, "imaginary_modes_counted_as_real_per_cm": ["20i"]}, "etchant_with_its_waters": {"molecules": "NH₄⁺ + 4 H₂O", "highest_filled_eV": -11.827, "imaginary_modes_counted_as_real_per_cm": ["42i", "26i", "24i"]}}, "mechanism": "associative: the centre takes a new group, and the bond breaks afterwards", "lowest_path_found": [{"point": "the reactants' complex", "molecules": "Si₂H₅O₆F + NH₄⁺ + 4 H₂O", "free_energy_at_25_C_kJ_per_mol": {"ωB97M-V": 16.7, "PBE0-D3(BJ)": 5.0, "r²SCAN-D4": 1.7, "LC-ωPBE-D3(BJ)": 19.5, "ωB97M-V in C-PCM": 15.8}, "energy_without_thermal_terms_by_ωB97M-V_kJ_per_mol": -86.6, "centre": "Si6", "centre's_charge": 2.01, "centre's_neighbours": [{"atoms": "Si6–O5", "group": "O(Si), which leaves", "length_ang": 1.615, "bond_order": 0.73, "charge": -1.02, "hydrogen_bonds_accepted": 0}, {"atoms": "Si6–O7", "group": "OH", "length_ang": 1.625, "bond_order": 0.76, "charge": -0.91, "hydrogen_bonds_accepted": 1, "angle_from_the_leaving_atom": 112}, {"atoms": "Si6–O8", "group": "OH", "length_ang": 1.611, "bond_order": 0.81, "charge": -0.93, "hydrogen_bonds_accepted": 0, "angle_from_the_leaving_atom": 114}, {"atoms": "Si6–F9", "group": "F", "length_ang": 1.609, "bond_order": 0.62, "charge": -0.59, "hydrogen_bonds_accepted": 0, "angle_from_the_leaving_atom": 106}]}, {"point": "saddle 1", "what": "Between the two ends of its descents, Si6–O10 forms.", "unstable_mode_per_cm": "163i", "that_mode_mostly_changes": ["Si6–O10"], "free_energy_at_25_C_kJ_per_mol": {"ωB97M-V": 50.9, "PBE0-D3(BJ)": 47.4, "r²SCAN-D4": 41.8, "LC-ωPBE-D3(BJ)": 56.4, "ωB97M-V in C-PCM": 48.1}, "energy_without_thermal_terms_by_ωB97M-V_kJ_per_mol": -54.9, "centre": "Si6", "centre's_charge": 1.97, "centre's_neighbours": [{"atoms": "Si6–O5", "group": "O(Si), which leaves", "length_ang": 1.62, "bond_order": 0.7, "charge": -1.02, "hydrogen_bonds_accepted": 0}, {"atoms": "Si6–O7", "group": "OH", "length_ang": 1.636, "bond_order": 0.77, "charge": -0.91, "hydrogen_bonds_accepted": 0, "angle_from_the_leaving_atom": 118}, {"atoms": "Si6–O8", "group": "OH", "length_ang": 1.654, "bond_order": 0.71, "charge": -0.89, "hydrogen_bonds_accepted": 1, "angle_from_the_leaving_atom": 115}, {"atoms": "Si6–F9", "group": "F", "length_ang": 1.647, "bond_order": 0.57, "charge": -0.62, "hydrogen_bonds_accepted": 0, "angle_from_the_leaving_atom": 100}, {"atoms": "Si6–O10", "group": "OH₂", "length_ang": 2.271, "bond_order": 0.22, "charge": -0.75, "hydrogen_bonds_accepted": 0, "angle_from_the_leaving_atom": 83}]}, {"point": "intermediate 1", "what": "an adduct", "molecules": "Si₂H₇O₇F + NH₄⁺ + 3 H₂O", "free_energy_at_25_C_kJ_per_mol": {"ωB97M-V": 44.7, "PBE0-D3(BJ)": 38.8, "r²SCAN-D4": 32.2, "LC-ωPBE-D3(BJ)": 46.7, "ωB97M-V in C-PCM": 48.6}, "energy_without_thermal_terms_by_ωB97M-V_kJ_per_mol": -60.9, "centre": "Si6", "centre's_charge": 1.94, "centre's_neighbours": [{"atoms": "Si6–O5", "group": "O(Si), which leaves", "length_ang": 1.639, "bond_order": 0.69, "charge": -1.02, "hydrogen_bonds_accepted": 0}, {"atoms": "Si6–O7", "group": "OH", "length_ang": 1.653, "bond_order": 0.74, "charge": -0.91, "hydrogen_bonds_accepted": 0, "angle_from_the_leaving_atom": 118}, {"atoms": "Si6–O8", "group": "OH₂", "length_ang": 1.953, "bond_order": 0.36, "charge": -0.71, "hydrogen_bonds_accepted": 0, "angle_from_the_leaving_atom": 91}, {"atoms": "Si6–F9", "group": "F", "length_ang": 1.7, "bond_order": 0.5, "charge": -0.61, "hydrogen_bonds_accepted": 1, "angle_from_the_leaving_atom": 95}, {"atoms": "Si6–O12", "group": "OH", "length_ang": 1.663, "bond_order": 0.7, "charge": -0.89, "hydrogen_bonds_accepted": 1, "angle_from_the_leaving_atom": 117}]}, {"point": "saddle 2", "what": "Between the two ends of its descents, H25 moves from O7 to O10.", "unstable_mode_per_cm": "392i", "that_mode_mostly_changes": ["O10–H25", "O7–H25"], "free_energy_at_25_C_kJ_per_mol": {"ωB97M-V": 69.0, "PBE0-D3(BJ)": 58.9, "r²SCAN-D4": 48.7, "LC-ωPBE-D3(BJ)": 66.9, "ωB97M-V in C-PCM": 71.4}, "energy_without_thermal_terms_by_ωB97M-V_kJ_per_mol": -35.1, "centre": "Si6", "centre's_charge": 1.94, "centre's_neighbours": [{"atoms": "Si6–O5", "group": "O(Si), which leaves", "length_ang": 1.701, "bond_order": 0.57, "charge": -1.04, "hydrogen_bonds_accepted": 0}, {"atoms": "Si6–O7", "group": "OH₂", "length_ang": 1.745, "bond_order": 0.55, "charge": -0.75, "hydrogen_bonds_accepted": 0, "angle_from_the_leaving_atom": 88}, {"atoms": "Si6–O8", "group": "OH", "length_ang": 1.676, "bond_order": 0.7, "charge": -0.87, "hydrogen_bonds_accepted": 1, "angle_from_the_leaving_atom": 93}, {"atoms": "Si6–F9", "group": "F", "length_ang": 1.729, "bond_order": 0.49, "charge": -0.65, "hydrogen_bonds_accepted": 0, "angle_from_the_leaving_atom": 174}, {"atoms": "Si6–O12", "group": "OH", "length_ang": 1.679, "bond_order": 0.69, "charge": -0.89, "hydrogen_bonds_accepted": 1, "angle_from_the_leaving_atom": 92}], "other_changing_bonds": [{"atoms": "O7–H25", "length_ang": 1.168, "bond_order": 0.45}, {"atoms": "O10–H25", "length_ang": 1.247, "bond_order": 0.38}]}, {"point": "intermediate 2", "what": "an adduct", "molecules": "Si₂H₆O₇F⁻ + NH₄⁺ + H₃O⁺ + 2 H₂O", "free_energy_at_25_C_kJ_per_mol": {"ωB97M-V": 62.3, "PBE0-D3(BJ)": 53.7, "r²SCAN-D4": 42.9, "LC-ωPBE-D3(BJ)": 60.3, "ωB97M-V in C-PCM": 65.2}, "energy_without_thermal_terms_by_ωB97M-V_kJ_per_mol": -48.6, "centre": "Si6", "centre's_charge": 1.91, "centre's_neighbours": [{"atoms": "Si6–O5", "group": "O(Si), which leaves", "length_ang": 1.724, "bond_order": 0.54, "charge": -1.04, "hydrogen_bonds_accepted": 0}, {"atoms": "Si6–O7", "group": "OH", "length_ang": 1.677, "bond_order": 0.7, "charge": -0.92, "hydrogen_bonds_accepted": 0, "angle_from_the_leaving_atom": 92}, {"atoms": "Si6–O8", "group": "OH", "length_ang": 1.704, "bond_order": 0.63, "charge": -0.86, "hydrogen_bonds_accepted": 2, "angle_from_the_leaving_atom": 89}, {"atoms": "Si6–F9", "group": "F", "length_ang": 1.746, "bond_order": 0.48, "charge": -0.66, "hydrogen_bonds_accepted": 0, "angle_from_the_leaving_atom": 178}, {"atoms": "Si6–O12", "group": "OH", "length_ang": 1.688, "bond_order": 0.67, "charge": -0.87, "hydrogen_bonds_accepted": 1, "angle_from_the_leaving_atom": 91}]}, {"point": "saddle 3", "what": "Between the two ends of its descents, H21 moves from O13 to O5.", "unstable_mode_per_cm": "564i", "that_mode_mostly_changes": ["O5–H21", "O13–H21"], "free_energy_at_25_C_kJ_per_mol": {"ωB97M-V": 68.5, "PBE0-D3(BJ)": 60.3, "r²SCAN-D4": 50.7, "LC-ωPBE-D3(BJ)": 67.1, "ωB97M-V in C-PCM": 74.4}, "energy_without_thermal_terms_by_ωB97M-V_kJ_per_mol": -35.9, "centre": "Si6", "centre's_charge": 1.92, "centre's_neighbours": [{"atoms": "Si6–O5", "group": "O(Si), which leaves", "length_ang": 1.88, "bond_order": 0.4, "charge": -0.93, "hydrogen_bonds_accepted": 1}, {"atoms": "Si6–O7", "group": "OH", "length_ang": 1.663, "bond_order": 0.72, "charge": -0.92, "hydrogen_bonds_accepted": 0, "angle_from_the_leaving_atom": 90}, {"atoms": "Si6–O8", "group": "OH", "length_ang": 1.678, "bond_order": 0.68, "charge": -0.89, "hydrogen_bonds_accepted": 1, "angle_from_the_leaving_atom": 86}, {"atoms": "Si6–F9", "group": "F", "length_ang": 1.697, "bond_order": 0.52, "charge": -0.65, "hydrogen_bonds_accepted": 0, "angle_from_the_leaving_atom": 178}, {"atoms": "Si6–O10", "group": "OH", "length_ang": 1.67, "bond_order": 0.69, "charge": -0.9, "hydrogen_bonds_accepted": 0, "angle_from_the_leaving_atom": 87}], "other_changing_bonds": [{"atoms": "O5–H21", "length_ang": 1.218, "bond_order": 0.4}, {"atoms": "O13–H21", "length_ang": 1.201, "bond_order": 0.43}]}, {"point": "intermediate 3", "what": "an adduct", "molecules": "Si₂H₇O₇F + NH₄⁺ + 3 H₂O", "free_energy_at_25_C_kJ_per_mol": {"ωB97M-V": 65.1, "PBE0-D3(BJ)": 60.5, "r²SCAN-D4": 52.2, "LC-ωPBE-D3(BJ)": 66.7, "ωB97M-V in C-PCM": 64.6}, "energy_without_thermal_terms_by_ωB97M-V_kJ_per_mol": -42.0, "centre": "Si6", "centre's_charge": 1.93, "centre's_neighbours": [{"atoms": "Si6–O5", "group": "OH(Si), which leaves", "length_ang": 1.919, "bond_order": 0.36, "charge": -0.87, "hydrogen_bonds_accepted": 0}, {"atoms": "Si6–O7", "group": "OH", "length_ang": 1.659, "bond_order": 0.73, "charge": -0.92, "hydrogen_bonds_accepted": 0, "angle_from_the_leaving_atom": 86}, {"atoms": "Si6–O8", "group": "OH", "length_ang": 1.67, "bond_order": 0.69, "charge": -0.89, "hydrogen_bonds_accepted": 1, "angle_from_the_leaving_atom": 86}, {"atoms": "Si6–F9", "group": "F", "length_ang": 1.694, "bond_order": 0.53, "charge": -0.64, "hydrogen_bonds_accepted": 0, "angle_from_the_leaving_atom": 179}, {"atoms": "Si6–O10", "group": "OH", "length_ang": 1.663, "bond_order": 0.7, "charge": -0.9, "hydrogen_bonds_accepted": 0, "angle_from_the_leaving_atom": 85}]}, {"point": "saddle 4", "what": "Between the two ends of its descents, Si6–O5 breaks.", "unstable_mode_per_cm": "132i", "that_mode_mostly_changes": ["O5–Si6"], "free_energy_at_25_C_kJ_per_mol": {"ωB97M-V": 58.6, "PBE0-D3(BJ)": 57.1, "r²SCAN-D4": 50.2, "LC-ωPBE-D3(BJ)": 64.0, "ωB97M-V in C-PCM": 60.8}, "energy_without_thermal_terms_by_ωB97M-V_kJ_per_mol": -40.2, "note": "By ωB97M-V, with the thermal terms, it lies under a neighbouring minimum, and so is no barrier from that side.", "centre": "Si6", "centre's_charge": 1.97, "centre's_neighbours": [{"atoms": "Si6–O5", "group": "OH(Si), which leaves", "length_ang": 2.271, "bond_order": 0.2, "charge": -0.88, "hydrogen_bonds_accepted": 0}, {"atoms": "Si6–O7", "group": "OH", "length_ang": 1.654, "bond_order": 0.71, "charge": -0.88, "hydrogen_bonds_accepted": 1, "angle_from_the_leaving_atom": 80}, {"atoms": "Si6–O8", "group": "OH", "length_ang": 1.644, "bond_order": 0.73, "charge": -0.89, "hydrogen_bonds_accepted": 1, "angle_from_the_leaving_atom": 80}, {"atoms": "Si6–F9", "group": "F", "length_ang": 1.643, "bond_order": 0.58, "charge": -0.61, "hydrogen_bonds_accepted": 0, "angle_from_the_leaving_atom": 180}, {"atoms": "Si6–O10", "group": "OH", "length_ang": 1.636, "bond_order": 0.76, "charge": -0.91, "hydrogen_bonds_accepted": 0, "angle_from_the_leaving_atom": 83}]}, {"point": "the products' complex", "molecules": "SiH₄O₄ + SiH₃O₃F + NH₄⁺ + 3 H₂O", "free_energy_at_25_C_kJ_per_mol": {"ωB97M-V": 38.3, "PBE0-D3(BJ)": 26.9, "r²SCAN-D4": 23.1, "LC-ωPBE-D3(BJ)": 41.7, "ωB97M-V in C-PCM": 38.6}, "energy_without_thermal_terms_by_ωB97M-V_kJ_per_mol": -66.5, "centre": "Si6", "centre's_charge": 2.01, "centre's_neighbours": [{"atoms": "Si6–O5", "group": "OH(Si), which leaves", "length_ang": 3.745, "bond_order": 0, "charge": -0.92, "hydrogen_bonds_accepted": 0}, {"atoms": "Si6–O7", "group": "OH", "length_ang": 1.618, "bond_order": 0.79, "charge": -0.93, "hydrogen_bonds_accepted": 0}, {"atoms": "Si6–O8", "group": "OH", "length_ang": 1.618, "bond_order": 0.77, "charge": -0.92, "hydrogen_bonds_accepted": 1}, {"atoms": "Si6–F9", "group": "F", "length_ang": 1.606, "bond_order": 0.63, "charge": -0.58, "hydrogen_bonds_accepted": 0}, {"atoms": "Si6–O12", "group": "OH", "length_ang": 1.635, "bond_order": 0.74, "charge": -0.9, "hydrogen_bonds_accepted": 1}]}], "barrier": {"at_25_C_kJ_per_mol": {"ωB97M-V": 69.0, "PBE0-D3(BJ)": 60.5, "r²SCAN-D4": 52.2, "LC-ωPBE-D3(BJ)": 67.1, "ωB97M-V in C-PCM": 74.4}, "range_over_the_methods_kJ_per_mol": 22.2, "that_range_as_percent_of_ωB97M-V's_barrier": 32, "by_ωB97M-V_it_runs": "from the separate reactants to saddle 2", "its_parts_by_ωB97M-V_kJ_per_mol": {"energy_in_a_vacuum": -47.5, "the_continuum": 12.4, "zero_point_energy": 24.3, "thermal_enthalpy": -19.0, "minus_T_times_entropy": 98.9}, "the_same_rise_by_the_structures'_B3LYP-D4_kJ_per_mol": 57.1}, "rates": [{"celsius": 25, "barrier_by_ωB97M-V_kJ_per_mol": 69.0, "log10_of_the_rate_per_second_with_1_mol_per_L_of_etchant": {"ωB97M-V": 0.7, "PBE0-D3(BJ)": 2.2, "r²SCAN-D4": 3.6, "LC-ωPBE-D3(BJ)": 1.0, "ωB97M-V in C-PCM": -0.2}, "log10_of_the_dilute_rate_constant_from_the_separate_reactants_by_ωB97M-V_L_per_mol_s": 0.7}, {"celsius": 80, "barrier_by_ωB97M-V_kJ_per_mol": 85.9, "log10_of_the_rate_per_second_with_1_mol_per_L_of_etchant": {"ωB97M-V": 0.2, "PBE0-D3(BJ)": 1.4, "r²SCAN-D4": 2.8, "LC-ωPBE-D3(BJ)": 0.4, "ωB97M-V in C-PCM": -0.6}}], "net_reaction": {"about": "That bond's reaction with the neutral reagent, between separate molecules in the continuum with no explicit water, each at 1 mol/L but for water, which is pure. Against eight measured equilibria, ωB97M-V's net reactions are 28 kJ/mol (109%) too favourable for the four in which HF replaces a borate's OH, and 6 (47%) off on average for the rest.", "smiles": "O + O[Si](O)(O)O[Si](O)(O)F >> O[Si](O)(O)F + O[Si](O)(O)O", "free_energy_at_25_C_kJ_per_mol": {"ωB97M-V": 1.9, "PBE0-D3(BJ)": 2.2, "r²SCAN-D4": 1.5, "LC-ωPBE-D3(BJ)": 3.6, "CCSD(T)": 3.9, "ωB97M-V in C-PCM": 2.9}, "energy_without_thermal_terms_by_ωB97M-V_kJ_per_mol": 19.5}, "other_saddles_or_held_points": {"about": "These are the structures' own B3LYP-D4 energies, with no thermal terms, above the reactants' complex. None is on the paths above.", "list": [{"between": ["the products' complex", "intermediate 2"], "is_a_saddle": true, "energy_kJ_per_mol": 81.3, "changing_bonds_ang": ["O–Si 1.93", "O–H 1.27", "O–H 1.16"]}]}, "starts_in_the_search": 11404, "series": ["Si–OSi(OH)₃, with OH or F on the centre, in which what changes is the number of F groups on the centre", "M(OH)₂F–OM(OH)₃, in which what changes is the element M", "Si(OH)₂F–OSi(OH)₃ with each etchant"], "structures_ang": {"the separate cluster": ["O -1.373 -2.008 1.056", "Si -1.193 -0.834 -0.059", "O -0.459 -1.336 -1.431", "O -2.723 -0.322 -0.278", "O -0.245 0.373 0.488", "Si 1.176 1.127 0.499", "O 1.483 1.993 -0.837", "O 2.341 0.025 0.709", "F 1.125 2.130 1.755", "H -0.593 -2.498 1.358", "H -0.848 -2.066 -1.935", "H -2.898 0.391 -0.910", "H 0.929 2.752 -1.075", "H 3.277 0.275 0.660"], "the reactants' complex": ["O 3.224 -0.007 0.743", "Si 1.753 0.235 1.403", "O 1.900 0.698 2.955", "O 0.857 -1.130 1.460", "O 0.960 1.380 0.544", "Si 0.325 1.951 -0.826", "O -1.238 1.538 -0.984", "O 1.139 1.525 -2.150", "F 0.401 3.555 -0.721", "O -2.775 1.798 1.209", "N -2.023 -0.979 1.376", "O -1.727 -1.152 -1.487", "O 0.684 -2.291 -0.958", "O 2.651 -0.655 -1.865", "H 3.231 -0.239 -0.217", "H 2.325 1.544 3.163", "H 0.822 -1.668 0.622", "H -1.844 1.684 -0.209", "H 1.731 0.723 -2.131", "H -2.429 2.434 1.855", "H -3.705 2.044 1.080", "H -2.359 -0.003 1.488", "H -1.614 -0.175 -1.496", "H -2.562 -1.612 1.975", "H -1.013 -1.031 1.614", "H -2.125 -1.245 0.379", "H -2.292 -1.370 -2.243", "H -0.204 -1.958 -1.249", "H 0.661 -3.254 -1.058", "H 2.003 -1.386 -1.701", "H 3.244 -0.954 -2.571"], "saddle 1": ["O -2.576 1.243 -0.076", "Si -2.572 -0.183 0.747", "O -2.103 -0.032 2.295", "O -4.103 -0.749 0.710", "O -1.522 -1.115 -0.050", "Si -0.712 -1.793 -1.279", "O -0.263 -3.358 -1.118", "O 0.178 -0.749 -2.204", "F -1.945 -2.070 -2.334", "O 1.064 -1.500 0.107", "N 0.001 1.938 -1.137", "O 0.575 -0.033 2.414", "O 1.894 1.862 0.985", "O 3.225 0.081 -0.639", "H -3.133 1.969 0.244", "H -1.122 0.013 2.445", "H 0.839 -1.062 0.960", "H 0.493 -3.496 -0.527", "H -0.120 -0.671 -3.124", "H 0.212 1.051 -1.630", "H 1.824 -0.987 -0.251", "H 0.670 2.055 -0.346", "H -0.967 1.875 -0.770", "H 1.067 0.744 2.045", "H 0.081 2.729 -1.784", "H -4.346 -1.493 1.281", "H 1.038 -0.286 3.226", "H 2.402 2.613 1.326", "H 2.527 1.310 0.467", "H 4.101 -0.274 -0.419", "H 3.293 0.369 -1.564"], "intermediate 1": ["O 1.119 0.372 -1.755", "Si 0.335 1.589 -0.989", "O 0.064 2.681 -2.177", "O 1.261 2.244 0.179", "O -1.076 1.071 -0.387", "Si -2.031 -0.011 0.388", "O -3.650 0.313 0.477", "O -2.524 -0.837 -1.312", "F -1.716 0.597 1.944", "O 0.786 1.346 2.686", "N 1.337 -1.345 1.855", "O -1.333 -1.466 0.790", "O -0.541 -1.496 -2.837", "O 3.051 -0.951 -0.422", "H 0.144 -0.841 -2.556", "H -0.507 3.440 -1.989", "H 1.127 1.964 1.120", "H -3.920 0.779 1.282", "H -3.197 -0.352 -1.817", "H 0.940 1.901 3.465", "H -0.181 1.197 2.637", "H 0.379 -1.532 1.494", "H 1.621 -2.084 2.505", "H 2.005 -1.292 1.060", "H 1.318 -0.428 2.341", "H -1.424 -2.194 0.159", "H 1.855 -0.099 -1.283", "H -1.779 -1.091 -1.961", "H -0.688 -1.333 -3.782", "H 3.391 -1.731 -0.891", "H 3.835 -0.412 -0.225"], "saddle 2": ["O 2.290 1.746 -0.921", "Si 1.575 0.321 -0.590", "O 1.592 -0.661 -1.925", "O 2.423 -0.376 0.640", "O 0.050 0.385 -0.135", "Si -1.323 1.188 0.468", "O -2.220 -0.283 0.190", "O -1.269 2.366 -0.722", "F -2.812 1.849 1.047", "O -1.191 -2.453 0.442", "N 0.519 -1.176 2.556", "O -0.626 1.372 1.984", "O 0.219 -3.019 -1.660", "O 0.655 3.199 -2.467", "H 1.803 2.352 -1.543", "H 2.416 -0.739 -2.430", "H 3.381 -0.495 0.563", "H -3.147 -0.286 0.478", "H -1.997 3.003 -0.673", "H -1.857 -3.145 0.588", "H -0.328 -3.168 -2.446", "H 1.412 -1.056 2.043", "H 0.056 -0.244 2.583", "H 0.683 -1.532 3.503", "H -1.740 -1.345 0.280", "H -1.201 1.798 2.637", "H 0.728 -2.193 -1.846", "H -0.664 -2.708 -0.392", "H -0.077 -1.828 2.023", "H 0.753 4.160 -2.396", "H -0.104 2.968 -1.877"], "intermediate 2": ["O 2.760 0.157 0.329", "Si 1.582 -0.936 0.706", "O 1.525 -2.154 -0.410", "O 1.914 -1.672 2.131", "O 0.185 -0.196 0.579", "Si -0.852 0.982 1.293", "O 0.321 1.406 2.414", "O -0.924 1.782 -0.211", "F -1.932 2.187 1.948", "O -2.313 -2.478 0.269", "N 1.667 2.253 -1.240", "O -1.995 -0.209 1.642", "O -0.768 -2.216 -1.710", "O -1.011 0.210 -2.452", "H 3.693 -0.101 0.367", "H 2.226 -2.820 -0.467", "H 2.060 -1.121 2.915", "H 0.044 2.108 3.019", "H -1.503 2.560 -0.216", "H -3.250 -2.545 0.031", "H -0.883 -1.239 -2.033", "H 0.677 2.175 -0.915", "H 2.023 3.198 -1.061", "H 1.716 2.060 -2.247", "H -2.222 -1.633 0.793", "H -2.805 0.133 2.049", "H 0.144 -2.273 -1.295", "H -1.442 -2.347 -0.922", "H 2.237 1.554 -0.722", "H -1.039 0.793 -1.652", "H -1.836 0.381 -2.933"], "saddle 3": ["O 0.434 -0.519 -2.024", "Si -0.770 0.486 -1.523", "O -2.161 -0.315 -1.298", "O -1.117 1.673 -2.589", "O -0.223 1.103 -0.095", "Si 1.002 2.487 0.247", "O -0.209 3.403 0.926", "O 1.817 1.373 1.202", "F 2.142 3.704 0.564", "O 1.270 2.534 -1.400", "N 1.843 -1.300 0.362", "O -0.518 -2.378 1.591", "O -1.191 0.123 1.892", "O -2.072 -2.936 -0.583", "H 0.326 -1.013 -2.851", "H -2.141 -1.273 -1.050", "H 1.911 3.200 -1.687", "H -1.095 3.017 0.879", "H 2.608 1.728 1.634", "H 2.737 -1.795 0.427", "H -0.699 0.624 0.918", "H 1.927 -0.335 0.754", "H 1.546 -1.215 -0.625", "H -0.613 -3.016 2.315", "H 1.105 -1.816 0.881", "H -0.413 2.346 -2.625", "H -1.093 -2.701 0.853", "H -0.947 -0.859 1.880", "H -0.795 0.504 2.694", "H -2.944 -3.327 -0.411", "H -1.666 -3.508 -1.256"], "intermediate 3": ["O 0.182 -0.392 -2.121", "Si -0.996 0.514 -1.426", "O -2.319 -0.343 -1.078", "O -1.491 1.775 -2.325", "O -0.283 1.053 -0.018", "Si 0.948 2.489 0.306", "O -0.261 3.161 1.221", "O 1.921 1.326 1.005", "F 2.051 3.744 0.580", "O 0.953 2.675 -1.346", "N 1.875 -1.317 0.039", "O -0.264 -2.572 1.444", "O -1.049 -0.075 2.083", "O -2.105 -2.985 -0.555", "H 0.019 -0.820 -2.976", "H -2.254 -1.316 -0.898", "H 1.519 3.387 -1.678", "H -0.011 3.990 1.656", "H 2.752 1.666 1.370", "H 2.775 -1.803 -0.016", "H -0.606 0.599 0.877", "H 1.995 -0.374 0.470", "H 1.481 -1.182 -0.907", "H -0.208 -3.304 2.076", "H 1.198 -1.873 0.601", "H -0.819 2.480 -2.375", "H -0.927 -2.843 0.764", "H -0.764 -1.022 1.979", "H -0.572 0.264 2.856", "H -2.945 -3.397 -0.294", "H -1.793 -3.505 -1.314"], "saddle 4": ["O 0.122 -0.192 -2.183", "Si 0.710 -1.259 -1.099", "O 2.123 -1.914 -1.593", "O -0.312 -2.507 -0.892", "O 0.973 -0.479 0.339", "Si 2.611 1.011 0.842", "O 1.290 1.991 1.007", "O 3.043 0.618 -0.695", "F 3.789 2.096 1.210", "O 2.935 -0.054 2.041", "N -2.672 0.446 0.286", "O -0.849 -0.582 2.271", "O -0.664 2.064 -0.922", "O -2.920 -1.893 -1.387", "H -0.172 0.687 -1.831", "H 2.864 -1.286 -1.508", "H 2.423 -0.876 2.042", "H 1.481 2.878 1.353", "H 3.824 1.071 -1.049", "H -2.158 0.090 1.115", "H 0.287 -0.542 1.062", "H -3.550 0.885 0.578", "H -2.066 1.142 -0.197", "H -0.997 -1.466 2.644", "H -2.869 -0.351 -0.352", "H -1.270 -2.347 -1.079", "H -0.614 -0.021 3.027", "H -0.724 2.930 -1.352", "H 0.036 2.141 -0.231", "H -3.584 -2.548 -1.117", "H -3.090 -1.737 -2.331"], "the products' complex": ["O -0.677 1.255 -1.596", "Si -0.963 -0.304 -2.002", "O -0.904 -0.403 -3.632", "O 0.124 -1.304 -1.283", "O -2.456 -0.723 -1.502", "Si -1.389 -2.038 1.838", "O -0.788 -2.947 0.642", "O -2.220 -0.756 1.307", "F -2.414 -3.008 2.603", "O 1.838 2.186 -2.008", "N 1.285 0.794 1.984", "O -0.267 -1.516 2.908", "O 2.368 -0.062 -0.513", "O -1.248 1.696 1.067", "H 0.215 1.648 -1.780", "H -0.947 -1.273 -4.056", "H 2.372 0.746 -1.080", "H -0.386 -2.447 -0.116", "H -2.583 -0.784 -0.531", "H 2.117 2.247 -2.936", "H 2.047 3.052 -1.621", "H 0.936 -0.039 2.487", "H 1.911 1.336 2.587", "H 0.454 1.358 1.715", "H 1.785 0.489 1.122", "H 0.336 -2.157 3.316", "H 1.008 -0.926 -1.016", "H 3.238 -0.476 -0.619", "H -1.879 0.185 1.345", "H -1.110 1.709 0.090", "H -1.802 2.463 1.279"]}, "run_times": ["search by a learned potential (OrbMol-v2) plus a model of solvation (31 atoms): 1,165 s on 32 vCPUs (Intel Xeon).", "convergence of saddles, with the descents to their ends, by B3LYP-D4 in C-PCM water, in PySCF, 5 runs (31 atoms): 675 to 1,076 s each on 16 vCPUs (AMD EPYC).", "relaxation of the lowest candidates by B3LYP-D4 in C-PCM water, in PySCF, 5 runs (31 atoms): 448 to 578 s each on 16 vCPUs (AMD EPYC, Intel Xeon).", "vibrations by B3LYP-D4 in C-PCM water, in PySCF, 9 runs (31 atoms): 557 to 1,115 s each on 32 vCPUs (AMD EPYC, Intel Xeon).", "def2-TZVPD single points in PySCF, in four functionals in SMD water, and in ωB97M-V also in C-PCM and a vacuum, 11 runs (31 atoms): 589 to 942 s each on 8 vCPUs (AMD EPYC).", "search by a learned potential (OrbMol-v2) plus a model of solvation, 2 runs (14 to 17 atoms): 110 to 461 s each on 16 vCPUs (Intel Xeon).", "relaxation of the lowest candidates by B3LYP-D4 in C-PCM water, in PySCF (14 atoms): 283 s on 8 vCPUs (AMD EPYC).", "vibrations by B3LYP-D4 in C-PCM water, in PySCF (14 atoms): 184 s on 16 vCPUs (AMD EPYC).", "relaxation of the lowest candidates by B3LYP-D4 in C-PCM water, in PySCF, 4 runs (3 to 17 atoms): 17 to 159 s each on 4 vCPUs (AMD EPYC).", "vibrations by B3LYP-D4 in C-PCM water, in PySCF, 4 runs (3 to 17 atoms): 7 to 412 s each on 4 vCPUs (AMD EPYC).", "search by a learned potential (OrbMol-v2) plus a model of solvation, 3 runs (3 to 9 atoms): 10 to 208 s each on 4 vCPUs (AMD EPYC).", "def2-TZVPD single points in PySCF, in four functionals in SMD water, and in ωB97M-V also in C-PCM and a vacuum, 5 runs (3 to 17 atoms): 18 to 279 s each on 4 vCPUs (AMD EPYC, Intel Xeon)."]}